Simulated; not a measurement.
{"formula": "LaPt4Bi", "space_group": "F-43m", "property": "optical response and colour of a metal", "method": {"name": "r²SCAN", "program": "dft", "known_error": "In our tests on 21 metals, its reflectance near 633 nm missed the measured one by 4 percentage points in the median, but by 19 to 28 in copper, TiN and AuAl₂, and in an earlier test by 38 in VN."}, "notes": ["The spectrum is that of independent particles, without local fields or spin–orbit coupling. The free electrons' damping isn't calculated, but taken as 0.1 eV. The transitions between bands are smeared by 0.1 eV, and their lifetimes, which would smooth peaks and dips, are left out.", "A reflectance is a flat surface's at normal incidence, and the colour is that of its mirror reflection in daylight. They and ε are means over polarisations. The film is free-standing and has that mean ε, and the sunlight is AM1.5G. The sphere is far smaller than the wavelength, and a value for a range is a mean over photon energy. The dip is the lowest clear local minimum from 390 to 750 nm, and its place is only rough.", "r²SCAN misplaces the f levels of La, so the transitions from or to them are unreliable.", "The lowest plasmon is taken as the first energy at which ε₁ rises through zero with an ε₂ under 2, or under 5 if that zero is sharp. The strongest peak of energy loss can lie far higher. Over 8 eV ε₁ often grazes zero, so the plasmon can be many eV wide, and another zero could have counted. Its energy hasn't been tested against measurement."], "caution": "The crystal's structure or ground state is in some doubt; see the notes after the results.", "structure": {"cell": {"a": 7.772}, "sites": [["La", "4a", 0, 0, 0], ["Pt", "16e", 0.6247, 0.6247, 0.6247], ["Bi", "4c", 0.25, 0.25, 0.25]], "relaxed_in": "r²SCAN", "starting_structure": "a calculated one from the Alexandria database"}, "values": {"unscreened_plasma_energy_of_free_electrons_eV": 2.95, "lowest_plasmon_eV": 11.49, "interband_onset_eV": null, "reflectance_percent": {"450 nm": 53, "550 nm": 53, "633 nm": 50, "650 nm": 49}, "permittivity_at_633_nm": {"ε1": 8.2, "ε2": 21}, "dip_in_reflectance": {"wavelength_nm": 670, "reflectance_percent": 49}, "interband_ε2": {"0.5 eV": 73, "0.75 eV": 67, "1 eV": 67, "1.25 eV": 22, "1.5 eV": 19, "2 eV": 21, "3 eV": 19, "5 eV": 9.4}, "colour_CIELAB": {"L*": 78, "a*": -3, "b*": -1, "C*": 4}, "sunlight_absorbed_by_an_opaque_piece_percent": 42, "daylight_through_a_10_nm_film_percent": 19, "absorption_of_a_small_sphere_in_water_um2_per_um3": {"400 to 700 nm": 11, "700 to 1350 nm": 5.5}, "mean_interband_ε2_from_800_to_2500_nm": 50}, "ground_state": {"method": "r²SCAN", "program": "dft", "energy_above_hull_meV_per_atom": 94, "magnetic_order": "none"}, "notes_on_the_results": {"notes": ["The mean ε₁ first rises through zero at 0.27 eV, but with an ε₂ of 112 that is too damped to count as a plasmon. The lowest zero that is sharp, or has little loss, is the plasmon at 11.49 eV.", "Up to 8 eV, the mean ε₂ of the transitions between bands has local peaks of 100 at 0.9 eV and 25 at 2.4 eV. It is already over 1 at 0.3 eV, the lowest energy that is looked at, so no onset is given. A clear window, in which it stays under 1 just above the plasmon, is looked for only where the plasmon lies under 5 eV.", "The absorption of a small sphere of it in water has no strong, clear peak between 0.5 and 5 eV, but rises to 55 μm² per μm³ by 5 eV. The sphere's plasmon needs ε₁ near −3.5 and a small ε₂.", "The remaining notes are on the crystal's structure and ground state.", "Spin–orbit coupling takes the ground state's density of states at the Fermi level from 0.39 to 0.57 per eV per atom. So large a change may come from a sharp peak, and is then unreliable."]}, "run_times": {"this_property": ["r²SCAN single point with independent-particle optics (6 atoms, 8×8×8 k-mesh, 117 bands, k·p interpolation between the k-points): 78 s on 4 vCPUs (Intel Xeon)."]}}